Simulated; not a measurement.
{"formula": "K2PtCl6", "space_group": "Fm-3m", "property": "point defect", "of": {"defect": "interstitial H"}, "method": {"name": "HSE06 supercell at one k-point, with the atoms held where r²SCAN+rVV10 left them after a search in PBEsol, and corrected for its size", "program": "VASP 6.6.1, with our DFT code for the band gap and the permittivities, and pydefect 0.10.1 for the correction", "known_error": "Hydrogen's levels were 0.09 eV from measured ones on average in eight semiconductors, though in wide gaps it came out deep where a shallow state is also seen."}, "notes": ["Charges from +1 to −1 were calculated, in a supercell of 54 atoms whose images lie 11.8 Å apart. There, at one mean-value k-point, away from Γ, VASP relaxed eleven defect structures with PBEsol, and then, with r²SCAN+rVV10, the best at each charge that the defect held. A relaxation stops, often at its first step in the second functional, once it is predicted to gain under 4 meV more in the first or 8 meV in the second, and that gain is counted. One that runs out of steps may have up to 50 meV left. The size correction (after Kumagai and Oba) uses a static permittivity of 6.7.", "Only its likeliest places were calculated, so a lower one may have been missed. Only the nearest neighbours are listed, so longer bonds may be left out.", "In such a compound of Pt, HSE06's gap may be too wide as well as too narrow, and the levels' depths err with it.", "The remaining notes are on the crystal's structure and ground state.", "In our tests on compounds of Rh, Ir, Pd, Pt or Au with oxygen or a halogen, the gap in r²SCAN+rVV10 was typically 30 to 50% narrower than HSE06's, which may itself be too wide.", "With spin–orbit coupling a gap in r²SCAN+rVV10 is usually too narrow, so it needn't be nearer the real one than the gap without."], "values": {"host_band_gap_eV": 3.07, "stable_charges": [1, 0, -1], "transition_levels": [{"charges": "+1/0", "above_valence_band_eV": 1.98, "below_conduction_band_eV": 1.09}, {"charges": "0/-1", "above_valence_band_eV": 2.57, "below_conduction_band_eV": 0.5}]}, "structure": {"cell": {"a": 9.661}, "sites": [["K", "8c", 0.25, 0.25, 0.25], ["Pt", "4a", 0, 0, 0], ["Cl", "24e", 0.2407, 0, 0]], "relaxed_in": "r²SCAN+rVV10", "starting_structure": "a measured one from the Crystallography Open Database"}, "ground_state": {"method": "r²SCAN+rVV10", "program": "our DFT code", "energy_above_hull_meV_per_atom": 0, "magnetic_order": "none"}, "notes_on_the_results": {"notes": ["VASP then ran HSE06 on three of the defect's structures and on the perfect cell, with the atoms held. Those are the states that were stable in r²SCAN or might become so, and the hybrid hasn't tested any other charge. The valence-band top is the perfect cell's highest level, moved by r²SCAN's step from its k-point to the true top, and the gap of 3.1 eV is HSE06's by our DFT code. These values leave out spin–orbit coupling, which narrows the ground state's gap by 0.13 eV.", "As the Fermi level rises through the gap, the defect's charge goes from +1 to 0, then −1. (+1/0) lies 1.98 eV above the valence-band top and 1.09 eV below the conduction-band bottom. (0/−1) lies 2.57 eV above the valence-band top and 0.50 eV below the conduction-band bottom.", "Counting from the valence-band top, the study from r²SCAN+rVV10's energies, in the same gap, has (+1/0) at 1.99 eV; (0/−1) at 2.41 eV.", "At a charge of +1, it has 2 Cl at 1.48 to 1.69 Å. At a charge of 0, with one unpaired electron and 89% of the atoms' spin on one Pt and one Cl, it has 1 Cl at 1.36 Å. At a charge of −1, it has 1 Pt at 1.59 Å and 1 Cl at 1.61 Å, and one Cl atom has moved 0.8 Å away from it.", "The remaining notes are on the crystal's structure and ground state.", "An estimate puts this formula's other structure higher. It rests on a stored DFT result in our DFT code's r²SCAN, shifted by a fit to the scale of our DFT code's r²SCAN+rVV10. Only the shift depends on a structure that a learned potential relaxed."]}, "run_times": {"this_property": ["Our DFT code, r²SCAN single point, 2 runs (9 atoms): 4 s (4×4×4 k-mesh) and 6 s (6×6×6 k-mesh) on 4 vCPUs (AMD EPYC).", "Our DFT code, r²SCAN single point with band energies, 2 runs (9 atoms, 4×4×4 k-mesh): 5 s (bands at 20 k-points) and 6 s (bands at 3 k-points) on 4 vCPUs (AMD EPYC).", "Our DFT code, HSE06 single point (9 atoms, 4×4×4 k-mesh): 14 s on 16 vCPUs (Intel Xeon).", "Our DFT code, r²SCAN single point with band energies (9 atoms, 5×5×5 k-mesh, bands at 4 k-points): 5 s on 4 vCPUs (Intel Xeon).", "Our DFT code, r²SCAN DFPT Γ-point phonons, permittivity and Born charges with their ground state (9 atoms, 4×4×4 k-mesh, further k-points of its own for the field's response): 19 s on 16 vCPUs (Intel Xeon).", "pydefect, finite-size charge corrections, 13 runs: 2 to 3 s each on 4 vCPUs, summing to 31 s.", "Its runs, timed or not, include those on the perfect crystal, and the semilocal search for the defect's structures."]}}